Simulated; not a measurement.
{"material": "amorphous SiO₂/largely crystalline HfO₂ with an oxide layer of 75% Al and 25% Ho", "family": "dipole layers between amorphous silica and largely crystalline hafnia", "design": {"dopant": "Al", "codopant": "Ho", "share": 25}, "added_cations_1e14_per_cm2": {"Al": 5.44, "Ho": 1.81}, "method": "Learned potentials made this structure. NEP89 quenched the two films, and PET-MAD relaxed them, and then, with every mass set to 25 u, melted the middle of the stack at 5000 K, held it at 3200 K for 4.5 ps, cooled it to 1400 K in 9 ps and then to 100 K, and relaxed it. r²SCAN in our DFT code at 500 eV (PAW, Γ point, dipole correction) then relaxed it for up to 12 steps, towards 0.12 eV/Å. Atoms tagged 0 stayed where the potentials put them, and those tagged 2 moved as one body. The undoped stacks' and crystalline oxides' values were calculated beforehand in our DFT code, with the same PAW files. A threshold shift is the vacuum step of a blank, which is the same stack with a layer of HfO₂, less this stack's. The learned potential is poor for open 4f shells, so it melted Y in place of Ho, and only the DFT relaxation tells the two apart. There Ho is trivalent, with its 4f electrons held in the core, so their levels are left out of the gap.", "check_against_measurements": "This method missed its check: for six elements, differences between mean shifts were 0.32 V off, where 0.25 was allowed and predicting no change gives 0.44. That supports a large change's direction, and not its size. The other quantities are unchecked. Measured with Al alone, in other stacks: +40 mV for each 10¹⁴/cm² (Suarez-Segovia et al., IEEE Electron Device Letters), and +0.12 V for 0.56 nm of its oxide (Zheng et al., IEEE Transactions on Electron Devices, 2022). No measured shift was compared for Ho.", "limits": "There is no silicon channel, gate metal or fixed charge, and the layer was put at the interface by hand. The potentials have no explicit long-range electrostatics. PET-MAD's energies favour large dipoles more than r²SCAN's do, so it probably exaggerates differences between layers. The slab's free faces can set its gap. The melt's height is fixed by an assumed volume for each oxide, which the added thickness mostly repeats.", "note": "This is one small glass. Its step scatters from glass to glass by 0.6 to 1.2 V, depending on the layer, so only the mean of many is a prediction. A state's shares are as our DFT code divides it among the atoms, and another division would give other shares.", "caution": "Some of these results are doubtful; see the notes after them.", "zero_of_the_shifts": "The blank only adds HfO₂ to HfO₂, which should shift nothing, yet its vacuum step lies 0.26 ± 0.05 V from that of the stack with no layer, for an unknown cause. So the zero of these shifts is unsure by about that much, and those from the blank were mostly more negative than the measured ones.", "threshold_shift_of_all_cells_V": {"mean": 0.084, "standard_error": 0.072, "cells": 127, "mean_from_the_stack_with_no_layer": 0.348}, "r2SCAN": {"vacuum_step_hafnia_less_silica_eV": -1.354, "slab_gap_eV": 3.997, "highest_filled_state_shares": {"Si": 0.02, "O": 0.96, "Hf": 0.0, "Al": 0.02, "Ho": 0.01}, "lowest_empty_state_shares": {"Si": 0.0, "O": 0.4, "Hf": 0.6, "Al": 0.0, "Ho": 0.0}, "threshold_shift_V": 0.113, "largest_force_left_eV_per_angstrom": 0.08, "dopants": {"Al": {"effective_coordination_number": 3.76, "oxygen_bond_angstrom": 1.766, "share_of_its_oxygens_on_Si": 0.52, "share_of_its_oxygens_on_Hf": 0.38}, "Ho": {"effective_coordination_number": 4.86, "oxygen_bond_angstrom": 2.221, "share_of_its_oxygens_on_Si": 0.5, "share_of_its_oxygens_on_Hf": 0.5}}, "Si_O_Si_bridges": 41, "oxygens_on_one_Si": 14, "O_O_bonds": 0}, "structure_from_the_learned_potentials": {"cell_angstrom": [10.5, 10.5, 29.0], "elements": "Si Si O O O O Si Si O Si Si Si O O Si O O O O O Si Si Si O Si Si O O Si Si O Si O O O O O Si Si O O O O O O O O O O O Si O Si O O O Si O O O Si O O O O O O O O Si Si O O O O O Hf Hf Hf O O O Hf O O O O O Hf O Hf O Hf O O O O Hf O O Hf O Hf Hf Hf O O Hf Hf O Hf O O O O O Hf O O O O O Hf Hf Hf O Hf O Hf O O O O O O Hf O O O O O Hf O Hf O O Al O Al O O Al O Ho O Al O Al Al O O Ho O O", "tags": "11101110100010000010101010011111000100001110011001001010010111100110010111211111121212222121212112221222111211222212111221212112221111222222112111111111111111111111", "positions_angstrom": [[1.399, 1.211, 11.848], [8.314, 0.938, 9.37], [2.291, 5.764, 9.776], [2.651, 1.291, 7.375], [3.741, 8.724, 11.27], [9.572, 0.099, 9.92], [5.876, 0.576, 12.276], [8.625, 1.405, 6.266], [9.442, 8.411, 11.559], [2.862, 2.906, 7.306], [1.826, 6.92, 8.658], [10.411, 3.842, 6.216], [6.137, 7.157, 12.117], [6.499, 3.457, 7.539], [7.624, 4.631, 7.583], [4.256, 3.054, 6.384], [7.015, 5.874, 6.759], [8.949, 10.359, 5.843], [9.473, 6.852, 14.14], [7.37, 8.236, 5.717], [9.042, 0.878, 12.871], [3.783, 0.12, 7.413], [3.535, 4.708, 9.968], [3.461, 9.398, 6.382], [10.304, 5.548, 14.628], [7.291, 8.768, 8.924], [8.755, 1.414, 7.909], [0.817, 4.108, 17.876], [10.247, 3.575, 12.299], [8.026, 3.993, 10.446], [9.219, 4.554, 15.285], [6.311, 6.272, 10.761], [2.096, 7.242, 5.512], [6.136, 8.044, 8.034], [7.091, 1.838, 5.78], [3.414, 3.458, 14.125], [9.135, 4.276, 7.129], [0.604, 6.722, 6.0], [6.324, 7.329, 6.57], [3.176, 3.6, 8.764], [2.616, 1.541, 12.985], [0.077, 0.411, 12.338], [7.889, 2.372, 10.129], [7.843, 4.937, 9.147], [9.776, 2.42, 5.634], [7.238, 7.515, 10.033], [8.912, 10.411, 14.175], [1.421, 3.504, 6.799], [3.222, 7.095, 7.835], [9.47, 4.287, 11.087], [3.409, 7.758, 6.357], [8.639, 8.682, 7.964], [5.05, 6.367, 14.69], [4.869, 7.239, 5.848], [4.939, 0.539, 10.93], [10.0, 7.893, 5.735], [8.78, 8.806, 6.316], [2.202, 0.357, 10.749], [7.026, 10.352, 9.171], [6.975, 4.859, 11.358], [3.85, 2.812, 12.695], [5.274, 2.013, 12.892], [3.647, 3.732, 11.368], [5.224, 0.85, 7.188], [3.758, 9.966, 8.874], [1.114, 5.83, 15.587], [4.923, 5.646, 10.03], [0.204, 5.249, 5.379], [0.657, 6.54, 7.617], [3.668, 10.098, 10.467], [5.748, 2.313, 6.667], [0.917, 2.714, 11.532], [1.144, 0.782, 17.965], [3.697, 2.38, 19.338], [7.864, 2.474, 23.616], [6.226, 2.461, 19.996], [7.391, 2.634, 18.246], [4.572, 4.434, 19.506], [4.684, 7.88, 19.23], [0.618, 1.649, 15.097], [8.204, 8.966, 16.475], [2.614, 5.978, 23.609], [10.145, 7.732, 19.533], [10.305, 2.476, 23.558], [6.329, 0.779, 18.042], [7.866, 5.972, 23.611], [2.607, 9.477, 23.613], [10.259, 7.729, 21.602], [9.01, 7.725, 23.188], [0.904, 7.474, 17.989], [6.423, 9.473, 22.088], [0.942, 9.443, 16.168], [9.011, 0.722, 23.19], [3.3, 4.313, 17.746], [7.536, 4.22, 21.799], [3.669, 9.765, 19.094], [8.372, 7.306, 18.836], [3.757, 0.725, 23.188], [5.009, 0.724, 21.604], [7.538, 0.721, 21.802], [2.128, 2.594, 18.064], [5.01, 7.723, 21.601], [3.757, 7.726, 23.185], [3.76, 4.226, 23.19], [10.19, 0.754, 19.434], [6.137, 9.477, 19.965], [0.997, 2.479, 19.949], [1.174, 5.978, 22.082], [7.554, 9.591, 18.294], [6.123, 6.017, 19.847], [6.424, 5.972, 22.087], [7.537, 7.725, 21.8], [5.009, 4.224, 21.605], [10.261, 0.725, 21.603], [0.994, 9.41, 19.828], [10.306, 5.977, 23.555], [2.325, 6.066, 17.14], [6.192, 7.56, 14.861], [6.014, 4.985, 14.602], [2.287, 7.729, 21.794], [2.288, 0.728, 21.797], [3.578, 6.18, 19.438], [6.422, 2.471, 22.088], [10.024, 0.201, 15.905], [1.171, 9.478, 22.083], [9.007, 9.616, 19.653], [4.969, 0.773, 19.549], [10.301, 9.478, 23.558], [1.174, 2.477, 22.085], [2.612, 2.477, 23.614], [8.962, 0.75, 17.6], [8.393, 4.495, 18.668], [0.462, 5.924, 20.028], [8.974, 2.336, 19.583], [5.048, 9.473, 23.556], [9.01, 4.222, 23.186], [5.054, 2.473, 23.562], [5.056, 5.977, 23.561], [7.859, 9.474, 23.621], [2.288, 4.227, 21.799], [3.097, 2.077, 16.301], [10.17, 4.109, 19.495], [10.26, 4.223, 21.6], [1.932, 9.236, 17.905], [5.626, 9.698, 13.081], [4.041, 6.988, 13.607], [10.345, 9.039, 10.271], [7.065, 3.053, 16.244], [7.35, 5.89, 18.529], [4.102, 5.87, 15.943], [3.346, 7.854, 17.506], [7.041, 7.661, 16.349], [6.072, 8.115, 17.781], [4.776, 3.693, 16.093], [9.196, 2.49, 12.973], [2.231, 2.172, 14.774], [7.315, 5.986, 16.747], [7.547, 4.63, 15.585], [4.763, 8.193, 12.576], [1.145, 8.192, 9.459], [7.55, 0.615, 12.139], [8.169, 8.175, 13.16], [0.375, 4.617, 13.338], [5.864, 4.124, 18.076]]}, "structure_after_r2SCAN": {"cell_angstrom": [10.5, 10.5, 29.0], "elements": "Si Si O O O O Si Si O Si Si Si O O Si O O O O O Si Si Si O Si Si O O Si Si O Si O O O O O Si Si O O O O O O O O O O O Si O Si O O O Si O O O Si O O O O O O O O Si Si O O O O O Hf Hf Hf O O O Hf O O O O O Hf O Hf O Hf O O O O Hf O O Hf O Hf Hf Hf O O Hf Hf O Hf O O O O O Hf O O O O O Hf Hf Hf O Hf O Hf O O O O O O Hf O O O O O Hf O Hf O O Al O Al O O Al O Ho O Al O Al Al O O Ho O O", "tags": "11101110100010000010101010011111000100001110011001001010010111100110010111211111121212222121212112221222111211222212111221212112221111222222112111111111111111111111", "positions_angstrom": [[1.385, 1.288, 11.833], [8.31, 0.949, 9.372], [2.273, 5.76, 9.77], [2.651, 1.291, 7.375], [3.696, 8.829, 11.287], [9.588, 0.125, 9.903], [5.872, 0.637, 12.244], [8.625, 1.405, 6.266], [9.384, 8.485, 11.53], [2.862, 2.906, 7.306], [1.826, 6.92, 8.658], [10.411, 3.842, 6.216], [6.085, 7.197, 12.103], [6.499, 3.457, 7.539], [7.624, 4.631, 7.583], [4.256, 3.054, 6.384], [7.015, 5.874, 6.759], [8.949, 10.359, 5.843], [9.344, 6.927, 14.12], [7.37, 8.236, 5.717], [9.028, 0.93, 12.832], [3.783, 0.12, 7.413], [3.523, 4.714, 9.963], [3.461, 9.398, 6.382], [10.179, 5.633, 14.633], [7.291, 8.768, 8.924], [8.755, 1.414, 7.909], [0.631, 4.249, 17.873], [10.212, 3.644, 12.314], [8.006, 4.013, 10.454], [9.08, 4.643, 15.282], [6.28, 6.292, 10.761], [2.096, 7.242, 5.512], [6.136, 8.044, 8.034], [7.091, 1.838, 5.78], [3.376, 3.501, 14.119], [9.135, 4.276, 7.129], [0.604, 6.722, 6.0], [6.324, 7.329, 6.57], [3.176, 3.6, 8.764], [2.593, 1.578, 12.991], [0.066, 0.481, 12.31], [7.887, 2.394, 10.117], [7.843, 4.937, 9.147], [9.776, 2.42, 5.634], [7.229, 7.509, 10.028], [8.873, 10.474, 14.137], [1.421, 3.504, 6.799], [3.222, 7.095, 7.835], [9.444, 4.339, 11.088], [3.409, 7.758, 6.357], [8.639, 8.682, 7.964], [4.929, 6.478, 14.685], [4.869, 7.239, 5.848], [4.941, 0.614, 10.894], [10.0, 7.893, 5.735], [8.78, 8.806, 6.316], [2.212, 0.486, 10.712], [7.026, 10.352, 9.171], [6.94, 4.874, 11.354], [3.829, 2.845, 12.699], [5.252, 2.05, 12.893], [3.63, 3.747, 11.361], [5.224, 0.85, 7.188], [3.758, 9.966, 8.874], [0.969, 5.95, 15.603], [4.901, 5.664, 10.02], [0.204, 5.249, 5.379], [0.657, 6.54, 7.617], [3.656, 10.182, 10.456], [5.748, 2.313, 6.667], [0.911, 2.804, 11.566], [0.933, 0.924, 17.924], [3.471, 2.523, 19.331], [7.594, 2.63, 23.6], [5.98, 2.631, 19.98], [7.19, 2.784, 18.258], [4.36, 4.567, 19.475], [4.494, 8.029, 19.176], [0.548, 1.742, 15.069], [8.04, 9.12, 16.47], [2.345, 6.135, 23.593], [9.927, 7.879, 19.513], [10.036, 2.633, 23.543], [6.117, 0.943, 18.033], [7.596, 6.129, 23.595], [2.338, 9.634, 23.597], [9.99, 7.886, 21.586], [8.741, 7.882, 23.172], [0.745, 7.608, 18.01], [6.154, 9.63, 22.072], [0.755, 9.546, 16.164], [8.742, 0.879, 23.175], [3.125, 4.428, 17.706], [7.267, 4.377, 21.783], [3.462, 9.916, 19.078], [8.159, 7.442, 18.828], [3.488, 0.881, 23.173], [4.74, 0.88, 21.588], [7.269, 0.878, 21.786], [1.929, 2.735, 18.036], [4.741, 7.879, 21.586], [3.488, 7.883, 23.17], [3.491, 4.382, 23.174], [9.977, 0.902, 19.405], [5.914, 9.628, 19.937], [0.774, 2.622, 19.925], [0.905, 6.135, 22.066], [7.349, 9.761, 18.264], [5.889, 6.191, 19.817], [6.154, 6.129, 22.071], [7.268, 7.881, 21.784], [4.74, 4.38, 21.59], [9.992, 0.881, 21.587], [0.764, 9.572, 19.811], [10.037, 6.134, 23.54], [2.19, 6.219, 17.148], [6.075, 7.668, 14.834], [5.874, 5.09, 14.597], [2.018, 7.886, 21.778], [2.019, 0.884, 21.781], [3.358, 6.325, 19.334], [6.154, 2.627, 22.073], [9.897, 0.347, 15.903], [0.902, 9.635, 22.067], [8.783, 9.768, 19.632], [4.746, 0.92, 19.53], [10.032, 9.635, 23.542], [0.905, 2.634, 22.069], [2.343, 2.634, 23.598], [8.773, 0.901, 17.584], [8.185, 4.648, 18.682], [0.233, 6.076, 20.021], [8.755, 2.482, 19.575], [4.779, 9.63, 23.54], [8.742, 4.379, 23.17], [4.785, 2.63, 23.546], [4.787, 6.134, 23.546], [7.59, 9.63, 23.605], [2.019, 4.383, 21.783], [2.985, 2.187, 16.318], [9.964, 4.263, 19.477], [9.991, 4.38, 21.584], [1.738, 9.374, 17.899], [5.638, 9.749, 13.033], [3.946, 7.081, 13.575], [10.32, 9.044, 10.234], [6.88, 3.203, 16.256], [7.133, 6.028, 18.508], [3.976, 5.998, 15.943], [3.178, 8.034, 17.451], [6.907, 7.799, 16.328], [5.888, 8.26, 17.732], [4.629, 3.834, 16.094], [9.162, 2.541, 12.952], [2.176, 2.225, 14.765], [7.173, 6.121, 16.724], [7.406, 4.755, 15.576], [4.726, 8.26, 12.562], [1.138, 8.2, 9.451], [7.54, 0.675, 12.091], [8.099, 8.253, 13.106], [0.288, 4.698, 13.369], [5.685, 4.306, 18.071]]}, "notes_on_the_results": {"known_limit": "Where our DFT code holds a lanthanide's 4f shell in the core, it uses pslibrary's PAW files with an added f projector. That projector was set by agreement with VASP, so a repeat in VASP isn't wholly independent. "}, "run_times": ["melt and quench of 2 cells with the learned potential PET-MAD, 64 runs (164 atoms): 3,241 to 6,886 s each on 4 vCPUs (AMD EPYC, Intel Xeon).", "r²SCAN relaxation in our DFT code, 128 runs (164 atoms): 120 to 968 s each on 16 vCPUs (AMD EPYC, Intel Xeon).", "HSE06 single point in our DFT code, 4 runs (164 atoms): 566 to 756 s each on 16 vCPUs (AMD EPYC, Intel Xeon)."]}